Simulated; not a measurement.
{"formula": "BaAg(CO3)2", "space_group": "C2/c", "property": "effective masses", "method": {"name": "r²SCAN without spin–orbit coupling or phonons, as the bare bands' conductivity masses, averaged over each edge's carriers at 300 K", "program": "The DFT code and BoltzTraP2 26.3.1", "known_error": "We have no test on magnets or on bands as narrow as its electrons' and holes', whose masses depend strongly on the functional, and whose real carriers often hop as small polarons."}, "notes": ["A carrier's mass is the harmonic mean over directions.", "The distance to the next band is the least at one k-point, among the states within 0.1 eV of the edge.", "The moments are held in their order, which a real crystal may have lost at 300 K. Another order, even of nearly the same energy, can halve or double a heavy mass.", "The remaining notes are on the crystal's structure and ground state.", "r²SCAN can choose the wrong magnetic order, or give one to a crystal that really has none."], "caution": "Some of these results are doubtful; see the notes after them.", "values": {"electron_mass_mₑ": 4.2, "electron_masses_by_direction_mₑ": {"along a": 1.7, "normal to the ab plane": 9.8, "along b": 26}, "electron_density_of_states_mass_mₑ": 4.9, "effective_density_of_conduction_states_at_300_K_per_cm3": 2.7e+20, "distance_to_the_next_conduction_band_of_its_spin_eV": 0.0, "hole_mass_mₑ": 4.3, "hole_masses_by_direction_mₑ": {"normal to the bc plane": 1.7, "along b": 16, "along c": 18}, "hole_density_of_states_mass_mₑ": 6.1, "effective_density_of_valence_states_at_300_K_per_cm3": 3.8e+20, "distance_to_the_next_valence_band_of_its_spin_eV": 0.0}, "structure": {"cell": {"a": 8.801, "b": 9.306, "c": 6.507, "beta": 104}, "sites": [["Ag", "4e", 0, 0.1065, 0.25], ["Ba", "4e", 0, 0.6662, 0.25], ["C", "8f", 0.2224, 0.3682, 0.3239], ["O", "8f", 0.1383, 0.5775, -0.0655], ["O", "8f", 0.1383, 0.0863, 0.6731], ["O", "8f", 0.1776, 0.2566, 0.201]], "relaxed_in": "r²SCAN", "starting_structure": "a calculated one from the Alexandria database"}, "ground_state": {"method": "r²SCAN", "program": "dft", "energy_above_hull_meV_per_atom": 34, "magnetic_order": "antiferromagnetic"}, "notes_on_the_results": {"notes": ["The gap of these bands, 0.53 eV, is well under HSE06's, 1.57, so their edges may be other states than the real ones, or have other shapes.", "The magnetic cell is twice as large as the crystal's primitive cell. That folds the bands, so the next band can be the same one, brought from another wavevector.", "The remaining notes are on the crystal's structure and ground state.", "The crystal's relaxation moved far from the starting structure.", "Without a U, the gap in r²SCAN of a compound with moments on an open d shell can be several times too narrow."]}, "run_times": {"this_property": ["r²SCAN single point with band energies, 5 runs (40 atoms, 80 k-points, spin-polarised): from 56 s (bands at 40 k-points) to 4.4 min (bands at 265 k-points) on 16 vCPUs, summing to 13 min.", "BoltzTraP2, band interpolation and Boltzmann transport (40 atoms, 14 bands, 536 irreducible k-points): 5 s on 4 vCPUs (Intel Xeon).", "Together these used 3.4 vCPU-hours."]}}